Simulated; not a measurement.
{"series": "Al(CH3CH(CH2)CH3)2(dmap)* → Al(CH3CH(CH2)CH3)2* + dmap* (CH3CH(CH2)CH3 is isobutyl, C4H9) (dmap is 1-dimethylamino-2-propoxide, C5H12NO), on the clean faces of conductors", "what_changes": "the face", "about": "These values are gathered from the members' own records, and the series may have further members that aren't given here. A pair of members is compared in the methods that have both. The methods disagree on it if two put it in opposite orders, each by more than any stated margin, and it's otherwise too close to tell if one is within that margin. Signs are counted likewise. A percentage is null where the mean size is within the margin. Agreement between methods doesn't show that they're right.", "quantities": [{"quantity": "the reaction's energy, in eV", "methods_and_checks": ["Plane-wave PAW DFT. rev-vdW-DF2 made the structures and vibrations, from starts that learned potentials proposed, and r²SCAN+rVV10, optB88-vdW and RPBE are single points on those structures. optB88-vdW is close kin to rev-vdW-DF2, so their agreement shows little, and RPBE has no dispersion, so it binds large fragments too weakly. A star marks what is adsorbed. Each fragment is alone in its cell on a clean face, where a film that grows is crowded and rough. Energies are electronic, with no zero-point energy unless they say so. Against 9 binding energies of H, O and small molecules on Ru, Rh and Ir, derived from measurements, the mean absolute error was 0.33 eV (29% of the mean size) in rev-vdW-DF2, 0.49 (43%) in r²SCAN+rVV10, 0.33 (29%) in optB88-vdW and 0.29 (25%) in RPBE. In rev-vdW-DF2, all of them were too strong. RPBE's error is mostly that of NH₃ and two alkanes, which it binds too weakly or not at all. In rev-vdW-DF2, 7 differences between them of over 0.2 eV (0.61 on average) were 25% off, and 100% had the right sign. So rev-vdW-DF2 missed our pass mark (0.2 eV and 25%, with differences under 50% off and 85% right in sign). Trends between faces are barely tested. No measured case had a halogen, a precursor or a large ligand, or was on Mo or a compound. In all 26 whole reactions that were checked against tabulated enthalpies (of metal halides, carbonyls and RuO₄), all four methods put the way from the gaseous precursor to the film too far uphill, by a mean 1.6 to 1.9 eV a molecule (47% to 57% of the mean size). Their spread doesn't show this error, and how it's shared among the steps is unknown."], "members": [{"member": "NiAl(100)", "rev-vdW-DF2": -0.09, "r²SCAN+rVV10": -0.11, "optB88-vdW": 0.05, "RPBE": -0.45}, {"member": "NiAl(110)", "rev-vdW-DF2": 0.4, "r²SCAN+rVV10": 0.38, "optB88-vdW": 0.47, "RPBE": 0.35}, {"member": "Ni₂Al₃(10-11)", "rev-vdW-DF2": 0.18, "r²SCAN+rVV10": 0.1, "optB88-vdW": 0.3, "RPBE": -0.11}, {"member": "η₂-CuAl(001)", "rev-vdW-DF2": 0.38, "r²SCAN+rVV10": 0.57, "optB88-vdW": 0.44, "RPBE": 0.22}, {"member": "θ-CuAl₂(001)", "rev-vdW-DF2": 0.03, "r²SCAN+rVV10": -0.11, "optB88-vdW": 0.09, "RPBE": -0.22}, {"member": "θ-CuAl₂(101)", "rev-vdW-DF2": 0.05, "r²SCAN+rVV10": 0.12, "optB88-vdW": 0.1, "RPBE": 0.12}]}, {"quantity": "the barrier, as the rise from the reactants to the highest of them, the top and the products, in eV"}]}